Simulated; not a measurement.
{"formula": "YZrAs2", "space_group": "P4/mmm", "property": "electric field gradients and quadrupole couplings", "method": {"name": "r²SCAN", "program": "dft", "known_error": "In our tests on 74 crystals, 83 quadrupole couplings of various elements lay typically 10% from the measured ones, and within 25% four times in five, though small ones can be far off."}, "notes": ["The gradients are for atoms at rest. Vzz is the tensor's principal value of largest size. A coupling is the size of eQVzz/h, for the isotope's tabulated quadrupole moment Q (Stone, IAEA, INDC(NDS)-0833, 2021). A site's number counts its element's sites in the structure's order."], "caution": "Some of these results are doubtful; see the notes after them.", "structure": {"cell": {"a": 3.982, "c": 5.61}, "sites": [["Y", "1a", 0, 0, 0], ["Zr", "1d", 0.5, 0.5, 0.5], ["As", "1b", 0, 0, 0.5], ["As", "1c", 0.5, 0.5, 0]], "relaxed_in": "r²SCAN", "starting_structure": "a calculated one from the Alexandria database"}, "values": {"sites": {"Y": {"Vzz_1e21_V_per_m2": 0.46, "asymmetry": 0.0}, "Zr": {"Vzz_1e21_V_per_m2": -1.47, "asymmetry": 0.0, "isotope": "91Zr", "quadrupole_coupling_size_MHz": 6.26, "highest_NQR_line_MHz": 1.88}, "As1": {"Vzz_1e21_V_per_m2": -4.39, "asymmetry": 0.0, "Vzz_axis": "along c (towards a neighbouring Y)", "isotope": "75As", "quadrupole_coupling_size_MHz": 33.0, "highest_NQR_line_MHz": 16.5}, "As2": {"Vzz_1e21_V_per_m2": 4.45, "asymmetry": 0.0, "Vzz_axis": "along c (towards a neighbouring Zr)", "isotope": "75As", "quadrupole_coupling_size_MHz": 33.5, "highest_NQR_line_MHz": 16.7}}}, "ground_state": {"method": "r²SCAN", "program": "dft", "energy_above_hull_meV_per_atom": 69, "magnetic_order": "none"}, "notes_on_the_results": {"notes": ["By Löwdin's projections, As1's p orbital along the axis of Vzz holds 1.35 electrons, and the two across it 1.32 each on average; As2's p orbital along the axis of Vzz holds 1.32 electrons, and the two across it 1.35 each on average. These counts move charge from anions to cations, so they compare only between sites with like neighbours, and to about 0.03 electron. In our tests an imbalance of under 0.2 electron followed the gradient poorly.", "At Y and Zr, a coarser mesh of k-points may change the gradient by up to a quarter, or by 0.04 × 10²¹ V/m² where it is small."]}, "run_times": {"this_property": ["r²SCAN single point with electric field gradients (4 atoms, 10,976 k-points): 21 s on 16 vCPUs (Intel Xeon).", "r²SCAN single point with electric field gradients (4 atoms, 4,500 k-points): 22 s on 4 vCPUs (AMD EPYC).", "r²SCAN single point (4 atoms, 2,304 k-points): 23 s on 4 vCPUs (Intel Xeon).", "Together these used 8.6 vCPU-minutes."]}}